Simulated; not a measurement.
{"formula": "Sn(IO3)4", "space_group": "P-1", "property": "doping limits", "method": {"name": "r²SCAN+rVV10 supercells of the charged native defects, at one k-point, corrected for their size, and set against HSE06's band edges", "program": "VASP 6.6.1, with our DFT code for the band edges and the permittivity, and pydefect 0.10.1 for the correction", "known_error": "Where two crystals' limits differed by 0.75 eV or more, the one with the lower value had reached the higher measured carrier density in 26 of 26 p-type pairs, mostly against three oxides, and 36 of 47 n-type ones, and in wide gaps the limits can be too hopeful by 0.7 eV or more."}, "notes": ["A limit is the Fermi level at which the first of these native defects costs nothing, and says nothing of whether a dopant dissolves or is shallow. The growth may be as rich in I as the element is at 0 K, and isn't limited by the hot gas.", "The remaining notes are on the crystal's structure and ground state.", "The gap in r²SCAN+rVV10 is typically 20 to 30% too narrow, by our tests."], "values": {"host_band_gap_eV": 4.21, "p_type_limit_above_valence_band_eV": null, "n_type_limit_below_conduction_band_eV": null, "growth_for_these_limits": "the one that needs the least gas"}, "structure": {"cell": {"a": 5.054, "b": 6.196, "c": 8.338, "alpha": 88.43, "beta": 88.81, "gamma": 89.26}, "sites": [["Sn", "1a", 0, 0, 0], ["I", "2i", 0.0142, 0.2946, 0.6544], ["I", "2i", 0.4969, 0.2293, 0.2598], ["O", "2i", 0.1435, 0.2515, 0.8605], ["O", "2i", 0.1585, 0.563, 0.6209], ["O", "2i", 0.2143, 0.0563, 0.2], ["O", "2i", 0.2672, 0.1377, 0.5533], ["O", "2i", 0.3057, 0.7996, 0.9261], ["O", "2i", 0.3479, 0.4818, 0.2094]], "relaxed_in": "r²SCAN+rVV10", "starting_structure": "a measured one from the Crystallography Open Database"}, "ground_state": {"method": "r²SCAN+rVV10", "program": "our DFT code", "energy_above_hull_meV_per_atom": 4, "magnetic_order": "none"}, "notes_on_the_results": {"notes": ["The limits are from vacancies of Sn, I and O; the vacancy of a whole I₂O₆ ion; interstitial Sn, I and O; the antisites O on I, O on Sn, I on O, I on Sn, Sn on O and Sn on I. Of the sites of O, only three were calculated. Net charges are in brackets, with any spin. With its electrons paired, each is taken at its usual charges, or, if it has none, at growing charges of both signs, up to one that is too great for it, and beyond 4 only as far as its ions' full charges lead. Unpaired electrons are tried where one of those states has a level for them. A listed state needn't be the defect's stable one anywhere in the gap, and at a high charge may include carriers that the host traps beside it. No molecular ion was calculated as an interstitial. The supercell has 68 atoms, and its images lie 10.3 Å apart. There, at one mean-value k-point, away from Γ, VASP relaxed 162 defect structures with PBEsol, and then, with r²SCAN+rVV10, each defect's best at each charge that it held. A relaxation stops, often at its first step in the second functional, once it is predicted to gain under 4 meV more in the first or 8 meV in the second, and that gain is counted. One that runs out of steps may have up to 50 meV left. The size correction (after Kumagai and Oba) uses a static permittivity of 8.3 to 13.5 by axis.", "Aligned by the mean electrostatic potential, HSE06's valence-band top lies 0.60 eV below r²SCAN+rVV10's, and its conduction-band bottom 0.29 eV above r²SCAN+rVV10's, whose gap is 3.32 eV with the supercell's settings. These values leave out spin–orbit coupling, which narrows the ground state's gap by 0.04 eV. HSE06 can make a gap this wide too narrow, and both limits too hopeful. In our tests the limits were up to 0.7 eV too hopeful in main-group oxides and nitrides, and the gaps fell shortest in salts, while those of titanates and a tantalate were about right. The chemical potentials are bounded by the crystal's competing phases, calculated in our DFT code with r²SCAN+rVV10 at 0 K, and by O₂ at 1000 K and 1 bar, with free energies from CODATA and the NIST-JANAF tables. Any lower form of its own formula is ignored. These energies put the crystal 4 meV per atom above its competing phases of other formulas, which is within the functional's error, so it is taken as level with them, which narrows the chemical potentials' range or fixes them.", "p-type limit: not settled, since the atoms didn't settle around one form of Sn on O (6+), which might pin first. The structures that did settle put it at 1.07 eV or more, counted from the valence-band top into the gap. With the Fermi level at that value, the O vacancy (2+) costs nothing. This is with chemical potentials, counted from the elements at 0 K, of −5.05 eV for Sn, 0.00 eV for I and −0.40 eV for O, in equilibrium with elemental I, solid I₂O₅ from the Materials Project and solid SnO₂ from the Materials Project. By these energies the crystal can't form from O₂ at 1000 K and 1 bar (−1.10 eV for O), so the growth that needs the least of that gas is taken, whether or not it is the best. For p-type doping it is usually the worst.", "In that growth, with the Fermi level at the valence-band top, the formation energies, in the order in which the donors would pin it, are −2.15 eV for the O vacancy (2+), −4.45 eV for interstitial I (5+), −3.49 eV for interstitial Sn (4+), −1.47 eV for I on Sn (2+, spin 1/2), −2.71 eV for interstitial I (4+, spin 1/2), −0.63 eV for I on Sn (+), −2.80 eV for I on O (5+), −1.42 eV for interstitial Sn (3+, spin 1/2), −1.82 eV for I on O (4+, spin 1/2), −2.09 eV for Sn on O (5+, spin 1/2), −2.50 eV for Sn on O (6+), −1.21 eV for I on O (3+), −1.85 eV for I on O (7+), −0.82 eV for Sn on O (4+), −0.24 eV for I on O (2+, spin 1/2), −0.08 eV for the O vacancy (+, spin 1/2), 0.16 eV for interstitial Sn (2+), 0.38 eV for Sn on O (3+, spin 1/2), 0.41 eV for I on O (+), 1.26 eV for the I₂O₆ vacancy (2+), 1.73 eV for Sn on O (2+), 3.70 eV for O on I (4+, spin 1/2), 3.03 eV for O on I (3+), 3.52 eV for O on I (2+, spin 1/2), 3.99 eV for O on Sn (2+), 3.98 eV for interstitial Sn (+, spin 1/2), 4.31 eV for Sn on O (+, spin 1/2), 4.42 eV for O on I (+) and 4.99 eV for O on Sn (+, spin 1/2). Where a defect costs more at a greater charge, by these energies it never takes that charge with the Fermi level in the gap. For a lower form of O on I (+), a lower form of O on Sn (2+), O on Sn (4+), O on Sn (3+), a lower form of I on O (7+) and I on O (6+) there is only a rough estimate from PBEsol, by which each would pin the Fermi level later. Around the O vacancy (2+), its nearest I (at first 1.81 Å away) moves about 0.6 Å outwards.", "n-type limit: not settled, since the whole cell rearranged around one form of the I vacancy (5−), which might pin first. The structures that did settle put it at 1.01 eV or more, counted from the conduction-band bottom into the gap. With the Fermi level at that value, the Sn vacancy (4−) costs nothing. This is in the same growth.", "In that growth, with the Fermi level at the conduction-band bottom, the formation energies, in the order in which the acceptors would pin it, are −4.04 eV for the Sn vacancy (4−), −1.90 eV for interstitial O (2−), −1.74 eV for O on Sn (3−, spin 1/2), −2.69 eV for O on Sn (5−, spin 1/2), −1.96 eV for O on Sn (4−), −1.80 eV for the I vacancy (4−, spin 1/2), −2.04 eV for the I vacancy (5−), −1.22 eV for the Sn vacancy (3−, spin 1/2), −1.12 eV for Sn on I (3−), −0.30 eV for O on I (3−), 0.04 eV for Sn on I (2−, spin 1/2), 0.46 eV for O on I (4−, spin 1/2), 0.35 eV for O on I (2−, spin 1/2), 1.14 eV for O on I (5−), 0.25 eV for interstitial O (−, spin 1/2), 0.60 eV for O on Sn (2−), 0.42 eV for Sn on I (−), 0.95 eV for I on O (−), 2.63 eV for I on O (2−, spin 1/2), 4.54 eV for Sn on O (2−), 2.32 eV for O on I (−), 2.42 eV for O on Sn (−, spin 1/2) and 5.32 eV for Sn on O (−, spin 1/2). Where a defect costs more at a greater charge, by these energies it never takes that charge with the Fermi level in the gap. For a lower form of O on I (5−), O on I (7−), O on Sn (6−), I on O (3−) and Sn on O (4−) there is only a rough estimate from PBEsol, by which each would pin the Fermi level later. Around the Sn vacancy (4−), its 6 nearest O (at first 2.05 Å away) move about 0.15 Å outwards.", "A hole or an electron in a wide orbital that is made of a band's own states is taken to move with that band's edge from r²SCAN to HSE06. The formation energies above include that change, which is 0.29 eV for interstitial Sn (+, spin 1/2), 0.60 eV for O on I (4+, spin 1/2) and 0.60 eV for the Sn vacancy (3−, spin 1/2)."]}, "run_times": {"this_property": ["Our DFT code, r²SCAN single point (17 atoms, 36 k-points): 15 s on 4 vCPUs (AMD EPYC).", "Our DFT code, r²SCAN single point (17 atoms, 144 k-points): 12 s on 16 vCPUs (AMD EPYC).", "Our DFT code, r²SCAN single point with band energies, 3 runs (17 atoms, 36 k-points): from 8 s (bands at 30 k-points) to 17 s (bands at 131 k-points) on 16 vCPUs (AMD EPYC), summing to 35 s.", "Our DFT code, HSE06 single point with band energies (17 atoms, 24 k-points, bands at 5 k-points): 77 s on 16 vCPUs (AMD EPYC).", "Our DFT code, r²SCAN single point with band energies (17 atoms, 72 k-points, bands at 4 k-points): 8 s on 16 vCPUs (AMD EPYC).", "Our DFT code, r²SCAN DFPT Γ-point phonons, permittivity and Born charges with their ground state (17 atoms, 36 k-points, further k-points of its own for the field's response): 36 s on 16 vCPUs (AMD EPYC).", "pydefect, finite-size charge corrections, 221 runs: 2 to 4 s each on 4 vCPUs, summing to 7.8 min.", "Our DFT code, r²SCAN DFPT permittivity and Born charges with their ground state (17 atoms, 36 k-points, further k-points of its own for the field's response): 21 s on 16 vCPUs (AMD EPYC).", "Our DFT code, RPA@r²SCAN dielectric matrix at one q-point with its ground state (17 atoms, 2 k-points, 1,089 empty bands, 150 eV screening cutoff): 13 s on 16 vCPUs (AMD EPYC).", "Our DFT code, DD-RSH-CAM single point (17 atoms, 24 k-points): 83 s on 16 vCPUs (Intel Xeon).", "Our DFT code, DD-RSH-CAM's screened stand-in single point with band energies (17 atoms, 24 k-points, bands at 5 k-points): 3.0 min on 16 vCPUs (Intel Xeon).", "Its runs, timed or not, include those on the perfect crystal, and any on an element, but not those behind its hull of competing phases."]}}